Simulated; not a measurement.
{"step": "AlCl2* + CuI* → AlCl2I* + Cu*", "face": "θ-CuAl₂(101)", "about": "Part of a network of reactions for the thermal atomic layer deposition of CuAl2 on itself. The slab was cut from the crystal at rev-vdW-DF2's lattice (a = 6.044, c = 4.870 Å), and is 6.3 Å thick, with its lowest 42% of atoms held and Al and Cu outermost. In rev-vdW-DF2 its surface energy is 20% above that of the lowest face that was tried, (001), at chemical potentials midway between those of the film's equilibria with its two neighbouring solids. In rev-vdW-DF2's tests of this slab with Cl, CO and an adatom, a finer k-mesh than the energies' moved an energy of adsorption by up to 0.03 eV (2.5%), a wider cell (where the site was the same) by 0.01 eV (1.1%), and more held layers by 0.11 eV (10.4%), where the percentages are of those energies' mean size. By rev-vdW-DF2's static energies this ending would take up more Al even at the film's Al-poor limit, so a lone fragment here binds to a face that would probably be partly covered. The film is taken to be this form of the crystal, though it may grow in another, or be amorphous.", "method": "Plane-wave PAW DFT in our DFT code. rev-vdW-DF2 made the structures and vibrations, from starts that learned potentials proposed, and r²SCAN+rVV10, optB88-vdW and RPBE are single points on those structures. optB88-vdW is close kin to rev-vdW-DF2, so their agreement shows little, and RPBE has no dispersion, so it binds large fragments too weakly. A star marks what is adsorbed. Each fragment is alone in its cell on a clean face, where a film that grows is crowded and rough. Energies are electronic, with no zero-point energy unless they say so. The slab is Al48Cu24, with its lowest 30 atoms held, in a cell of 1.41 nm² by 22.5 Å, with a dipole correction. Its k-mesh is 2×2 shifted for structures and 3×3 shifted for energies, which are extrapolated from a Gaussian smearing of 0.2 eV. Each energy had a search for lower electronic states. rev-vdW-DF2's also tested for a magnet, and the other methods have spin only where it found one. Wavenumbers are with the slab held still, so by the reduced mass the stretch of a bond to one of its atoms is too low, by up to about half where that atom is much the lighter. Reactants and products are each at their lowest found, and apart, from runs that aren't among those timed here. For a metal complex that any cycle doses, a whole silane, H2, O2, O3 and N2O, that is only among the forms in which it lands from the gas. Atoms count as bonded within 1.22 times the sum of their covalent radii plus 0.1 Å, and hollows of different stacking aren't told apart.", "search": "The learned potential PET-MAD began 18 scans and 40 guesses with the bonds half made, and refined the lowest, which it also tried at 24 other places. Another learned potential climbed from 32 copies of the lowest tops. DFT tried 2 of the lowest paths, and a lower one may exist. Moves between sites and conformers are taken to be faster than the step. One calculator jumped between all these structures, which is the likely cause of any warning on its trajectory's energy.", "known_errors": ["Against 15 barriers of small molecules on Ru, Rh, Ir and NiAl, derived from measurements (three are those of functionals that match molecular beams, one of them RPBE), the mean absolute error was 0.41 eV (46% of the mean size) in rev-vdW-DF2, 0.50 (55%) in r²SCAN+rVV10, 0.35 (39%) in optB88-vdW and 0.16 (18%) in RPBE. On average rev-vdW-DF2 put the 7 from the gas 0.56 eV (77%) too low, the 5 splittings on the surface 0.29 eV (31%) too low and the 3 recombinations 0.28 eV (22%) too high. In rev-vdW-DF2, 29 differences between them of over 0.2 eV (0.87 on average) were 58% off, and 86% had the right sign. So rev-vdW-DF2 missed our pass mark (0.2 eV and 25%, with differences under 50% off and 85% right in sign). RPBE met it. Trends between faces are barely tested. No measured case had a halogen, a precursor or a large ligand, or was on Mo or a silicide.", "In all 26 whole reactions that were checked against tabulated enthalpies (of metal halides, carbonyls and RuO₄), all four methods put the way from the gaseous precursor to the film too far uphill, by a mean 1.6 to 1.9 eV a molecule (47% to 57% of the mean size). Their spread doesn't show this error, and how it's shared among the steps is unknown.", "A random 162 steps were searched again on PET-MAD alone, about three times as hard and from another seed. In rev-vdW-DF2 its top was over 0.1 eV lower (about 14% of a typical barrier) in 24, and that much higher in 11. Only 10 of the lower ones were converged saddles that lead to the products, and those were at most 0.5 eV lower.", "As a test of the program alone, VASP made r²SCAN+rVV10 single points on the same structures for 1099 steps of smaller fragments without spin. Its barriers differed from our DFT code's by a mean 0.004 eV (0.6% of their mean size), and by at most 0.03."], "outcome": "The top is a saddle that was converged on DFT's forces, with a negative curvature along its mode. DFT relaxations from its two sides gave the structures before and after it. Those could stop at 0.05 eV/Å, so either may be a shelf and no true minimum. It's the highest point of a path of several stages, not all of which DFT followed.", "top_above_the_reactants_eV": {"rev-vdW-DF2": 0.18, "r²SCAN+rVV10": 0.35, "optB88-vdW": 0.12, "RPBE": 0.18, "range": "0.23 eV, 111% of their mean size (0.23 eV without RPBE)"}, "reaction_energy_eV": {"rev-vdW-DF2": 0.03, "r²SCAN+rVV10": 0.06, "optB88-vdW": -0.01, "RPBE": 0.02, "range": "0.07 eV, of values near zero (0.07 eV without RPBE)", "signs": "too near zero to tell"}, "rates": {"about": "By transition-state theory, at kT/h over the highest in free energy of the top and the two sides, with no tunnelling, diffusion or count of equivalent paths. Where two fragments meet, a constant is per site, and is to be multiplied by both coverages. The adsorbate's atoms vibrate harmonically on a rigid slab, with imaginary modes and those under 50 cm⁻¹ raised to that, which understates the entropy of what is loosely bound.", "°C": [200, 300, 400], "forward": {"rev-vdW-DF2_zero_point_change_to_the_top_eV": 0.0, "rev-vdW-DF2_prefactor_over_the_top_at_300_°C_per_s": "5.5e+11", "log10_rate_constant_per_s": {"rev-vdW-DF2": [9.8, 10.1, 10.4], "r²SCAN+rVV10": [8.0, 8.7, 9.1], "optB88-vdW": [10.4, 10.6, 10.8], "RPBE": [9.8, 10.1, 10.3], "range": [2.4, 1.9, 1.7], "range_without_RPBE": [2.4, 1.9, 1.7]}}, "backward": {"rev-vdW-DF2_zero_point_change_to_the_top_eV": 0.0, "rev-vdW-DF2_prefactor_over_the_top_at_300_°C_per_s": "1.2e+12", "log10_rate_constant_per_s": {"rev-vdW-DF2": [10.5, 10.8, 11.0], "r²SCAN+rVV10": [9.0, 9.6, 9.9], "optB88-vdW": [10.7, 11.0, 11.1], "RPBE": [10.4, 10.7, 10.9], "range": [1.7, 1.4, 1.2], "range_without_RPBE": [1.7, 1.4, 1.2]}}}, "in_rev-vdW-DF2": {"apart": {"AlCl2*": "Al to 1 Al and 1 Cu; Cl to 1 Al", "CuI*": "Cu to 5 Al and 1 Cu; I to 1 Al", "AlCl2I*": "Al to 1 Al and 1 Cu; Cl to 1 Al; I to 1 Al", "Cu*": "Cu to 5 Al and 1 Cu"}, "along_the_path": {"before": {"eV_against_the_top_on_the_structures_mesh": -0.24, "parting_Cu4–I5_Å": 2.66, "forming_Al1–I5_Å": 2.69, "bonded": "Al to 1 Al and 1 Cu; Cl to 1 Al; Cu to 5 Al and 1 Cu"}, "top": {"eV_against_the_top_on_the_structures_mesh": 0.0, "parting_Cu4–I5_Å": 3.74, "forming_Al1–I5_Å": 2.59, "bonded": "Al to 1 Al and 1 Cu; Cl to 1 Al; Cu to 5 Al and 1 Cu"}, "after": {"eV_against_the_top_on_the_structures_mesh": -0.17, "parting_Cu4–I5_Å": 4.49, "forming_Al1–I5_Å": 2.75, "bonded": "Al to 1 Al and 1 Cu; Cl to 1 Al; Cu to 5 Al and 1 Cu; I to 1 Al"}}, "at_the_top": {"bonds_to_the_slab_Å": {"Al1–Cu(s)": [2.37], "Al1–Al(s)": [2.97], "Cl2–Al(s)": [2.46], "Cu4–Al(s)": [2.39, 2.5, 2.58, 2.61, 2.63], "Cu4–Cu(s)": [2.54]}, "own_bonds_Å": {"Al1–Cl2": 2.31, "Al1–Cl3": 2.17, "Al1–I5": 2.59}, "bader_charge_e": -1.24, "bader_charges_e": {"Al1": 2.06, "Cl2": -0.86, "Cl3": -0.82, "Cu4": -0.96, "I5": -0.66}, "work_function_eV": {"clean": 4.6, "with_it": 4.97}, "d_band_centre_of_the_bonded_atoms_when_clean_eV": -3.3, "largest_move_of_a_slab_atom_Å": 0.22, "wavenumbers_cm-1": "13i 17 31 50 81 99 104 105 124 124 160 180 306 336 441", "structure_Å": "Al1 0.00 0.00 1.94; Cl2 -0.20 2.24 2.46; Cl3 -1.85 -0.91 2.59; Cu4 4.14 -0.28 0.27; I5 2.00 -1.00 3.25; Cu(s) 0.46 0.03 -0.39; Al(s) -0.79 2.17 0.07; Al(s) 4.60 0.15 -2.03; Al(s) 5.60 -2.27 -0.63; Al(s) 2.53 1.56 -0.64; Cu(s) 6.61 0.03 -0.24; Al(s) 2.12 -1.74 0.04; Al(s) 5.19 2.08 0.08"}}, "run_times": ["a search for a fragment's poses with the learned potential PET-MAD (75 atoms): 573 s on 16 vCPUs (Intel Xeon).", "a search for a step's saddles with the learned potential PET-MAD (77 atoms): 998 s on 16 vCPUs (AMD EPYC).", "rev-vdW-DF2 search for a saddle and its ends in our DFT code, with the learned potential PET-MAD choosing the steps (77 atoms): 1,993 s on 16 vCPUs (Intel Xeon).", "rev-vdW-DF2 relaxation of a slab in our DFT code (72 atoms): 53 s on 16 vCPUs (Intel Xeon).", "rev-vdW-DF2 single point on a slab in our DFT code, with a search for lower electronic states, 3 runs (72 to 77 atoms): 18 to 276 s each on 16 vCPUs (AMD EPYC, Intel Xeon).", "r²SCAN+rVV10 single point on a slab in our DFT code, with a search for lower electronic states, 2 runs (72 to 77 atoms): 152 to 206 s each on 16 vCPUs (Intel Xeon).", "optB88-vdW single point on a slab in our DFT code, with a search for lower electronic states, 2 runs (72 to 77 atoms): 28 to 95 s each on 16 vCPUs (AMD EPYC, Intel Xeon).", "RPBE single point on a slab in our DFT code, with a search for lower electronic states, 2 runs (72 to 77 atoms): 21 to 35 s each on 16 vCPUs (AMD EPYC).", "searches for saddles and their ends with a learned potential, and not DFT (77 atoms): 27 s on one shared H100.", "rev-vdW-DF2 force constants of an adsorbate by finite differences in our DFT code (77 atoms): 529 s on 16 vCPUs (Intel Xeon)."]}